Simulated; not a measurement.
{"formula": "Tl3Np3ZrS8", "space_group": "R-3m", "property": "band gap", "method": {"name": "HSE06, without phonons or spin–orbit coupling", "program": "dft", "known_error": "We have no test on such magnets, and in our tests on four magnetic dioxides of actinides HSE06 missed the measured gap by 0.3 eV on average."}, "notes": ["Spin–orbit coupling, which is left out, may narrow or close this gap.", "In our tests on 202 insulators with thallium, it took 0.15 eV off the gap in the median, and up to 1.0.", "HSE06 with spin–orbit coupling isn't set up here for magnets.", "Coordinates of k are in the reciprocal axes of the conventional cell.", "The remaining notes are on the crystal's structure and ground state.", "A partly filled 5f shell has several states in r²SCAN, and a calculation can end in one that is up to 0.1 eV per atom above the lowest, with another gap and another ranking of the magnetic orders.", "The ground state's moments on neptunium are the spins alone, without the orbital moments that spin–orbit coupling brings. The real moments on neptunium, and their order, may be quite different, or they may vanish.", "r²SCAN puts the filled 5f levels of neptunium too high and the empty ones too low, so the real gap may be much wider than r²SCAN's.", "r²SCAN+rVV10 can choose the wrong magnetic order, or give one to a crystal that really has none."], "caution": "The crystal's structure or ground state is in some doubt; see the notes after the results.", "structure": {"cell": {"a": 8.034, "c": 22.322}, "sites": [["Tl", "9d", 0.5, 0, 0.5], ["Np", "9e", 0.5, 0, 0], ["Zr", "3a", 0, 0, 0], ["S", "6c", 0, 0, 0.2655], ["S", "18h", 0.1556, 0.8444, 0.0649]], "relaxed_in": "r²SCAN+rVV10", "starting_structure": "a calculated one from the Alexandria database"}, "values": {"band_gap_eV": 0.88, "gap_type": "direct", "valence_top_at": "zone-boundary point k = (0, 0, 1.5)", "conduction_bottom_at": "zone-boundary point k = (0, 0, 1.5)", "least_direct_gap_eV": 0.88, "band_gap_with_spin_orbit_eV": null}, "ground_state": {"method": "r²SCAN+rVV10", "program": "dft", "energy_above_hull_meV_per_atom": 45, "band_gap_eV": 0.2, "band_gap_with_spin_orbit_eV": 0.0, "magnetic_order": "ferromagnetic", "kind_of_order_is_decided_in_this_method": false}, "notes_on_the_results": {"notes": ["Both edges belong to the majority spin.", "The remaining notes are on the crystal's structure and ground state.", "The magnetic order is undecided, since the lowest states are too close to rank with confidence.", "The gap depends on the order: in r²SCAN+rVV10 and on the same k-points, another state, with opposed spins and no net moment, has a gap that is 0.07 eV wider."]}, "run_times": {"this_property": ["HSE06 single point with band energies, 3 runs (15 atoms, 25 k-points, bands at 3 k-points, spin-polarised): 11 to 14 min each on 16 vCPUs (Intel Xeon), summing to 38 min.", "PBEsol+U single point, 2 runs (15 atoms, 2×2×2 k-mesh, spin-polarised): 30 s to 2.7 min each on 4 vCPUs (Intel Xeon).", "PBEsol+U search for the lowest filling of the orbitals (15 atoms, 2×2×2 k-mesh, spin-polarised, light settings): 3.9 min on 4 vCPUs (Intel Xeon).", "Together these used 11 vCPU-hours."]}}